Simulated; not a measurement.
{"formula": "NbPd2Cu2", "space_group": "C2/m", "property": "electric field gradients and quadrupole couplings", "method": {"name": "r²SCAN", "program": "our DFT code", "known_error": "In our tests on 74 crystals, 83 quadrupole couplings of various elements lay typically 10% from the measured ones, and within 25% four times in five, though small ones can be far off."}, "notes": ["The gradients are for atoms at rest. Vzz is the tensor's principal value of largest size. A coupling is the size of eQVzz/h, for the isotope's tabulated quadrupole moment Q (Stone, IAEA, INDC(NDS)-0833, 2021).", "The gradient at Pd is what is left of large parts that cancel. In our repeats of gradients over 0.3 × 10²¹ V/m² that passed our other checks, our DFT code's and VASP's sizes differed by over a quarter at 3 of 36 sites of Pd and 12 of 55 of Pt."], "caution": "Some of these results are doubtful; see the notes after them.", "structure": {"cell": {"a": 8.621, "b": 3.739, "c": 6.089, "beta": 134.21}, "sites": [["Nb", "2a", 0, 0, 0], ["Pd", "4i", 0.4063, 0, 0.2034], ["Cu", "4i", 0.1984, 0, 0.5919]], "relaxed_in": "r²SCAN", "starting_structure": "a calculated one from the Alexandria database"}, "values": {"sites": {"Nb": {"Vzz_1e21_V_per_m2": 5.44, "asymmetry": 0.58, "isotope": "93Nb", "quadrupole_coupling_size_MHz": 42.1, "highest_NQR_line_MHz": 6.82}, "Pd": {"Vzz_1e21_V_per_m2": -5.57, "asymmetry": 0.18, "isotope": "105Pd", "quadrupole_coupling_size_MHz": 89.0, "highest_NQR_line_MHz": 26.5}, "Cu": {"Vzz_1e21_V_per_m2": -2.28, "asymmetry": 0.78, "Vzz_axis": "along its bonds to Cu and Pd", "isotope": "63Cu", "quadrupole_coupling_size_MHz": 12.1, "highest_NQR_line_MHz": 6.66}}}, "ground_state": {"method": "r²SCAN", "program": "our DFT code", "energy_above_hull_meV_per_atom": 38, "magnetic_order": "none"}, "notes_on_the_results": {"notes": ["By Löwdin's projections, Cu's d orbitals hold 9.69 electrons, and dxy + dx²−y² − (dxz + dyz)/2 − dz² is −0.04, with z along the axis of Vzz. These counts move charge from anions to cations, so they compare only between sites with like neighbours, and to about 0.03 electron. A positive imbalance makes Vzz more positive, but uneven p orbitals, which aren't counted, often outweigh it.", "At Nb and Pd, a coarser mesh of k-points may change the gradient by up to a quarter, or by 0.04 × 10²¹ V/m² where it is small."]}, "run_times": {"this_property": ["Our DFT code, r²SCAN single point with electric field gradients, 2 runs (5 atoms): 16 s (2,808 k-points) and 27 s (6,000 k-points) on 16 vCPUs (AMD EPYC).", "Our DFT code, r²SCAN single point (5 atoms, 1,296 k-points): 47 s on 4 vCPUs (AMD EPYC).", "Together these used 15 vCPU-minutes."]}}